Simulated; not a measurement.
{"step": "CH3C(CH)O* → CH3C(C)O* + H*", "face": "Cu(111)", "about": "Part of a network of reactions for the thermal atomic layer deposition of Cu on itself. The slab was cut from the crystal at rev-vdW-DF2's lattice (a = 3.608 Å), and is 6.2 Å thick, with its lowest 50% of atoms held. In rev-vdW-DF2's tests of this slab with Cl, CO and an adatom, a finer k-mesh than the energies' moved an energy of adsorption by up to 0.02 eV (1.4%), a wider cell (where the site was the same) by 0.03 eV (2.2%), and more held layers by 0.04 eV (3.0%), where the percentages are of those energies' mean size.", "method": "Plane-wave PAW DFT in our DFT code. rev-vdW-DF2 made the structures and vibrations, from starts that learned potentials proposed, and r²SCAN+rVV10, optB88-vdW and RPBE are single points on those structures. optB88-vdW is close kin to rev-vdW-DF2, so their agreement shows little, and RPBE has no dispersion, so it binds large fragments too weakly. A star marks what is adsorbed. Each fragment is alone in its cell on a clean face, where a film that grows is crowded and rough. Energies are electronic, with no zero-point energy unless they say so. The slab is Cu64, with its lowest 32 atoms held, in a cell of 0.90 nm² by 25 Å, with a dipole correction. Its k-mesh is 2×2 shifted for structures and 4×4 shifted for energies, which are extrapolated from a Gaussian smearing of 0.2 eV. Each energy had a search for lower electronic states. rev-vdW-DF2's also tested for a magnet, and the other methods have spin only where it found one. Wavenumbers are with the slab held still, so by the reduced mass the stretch of a bond to one of its atoms is too low, by up to about half where that atom is much the lighter. Reactants and products are each at their lowest found, and apart, from runs that aren't among those timed here. Atoms count as bonded within 1.22 times the sum of their covalent radii plus 0.1 Å, and hollows of different stacking aren't told apart.", "search": "The learned potential PET-MAD began 18 scans and 40 guesses with the bonds half made, and refined the lowest, which it also tried at 24 other places. Another learned potential climbed from 32 copies of the lowest tops. DFT tried 3 of the lowest paths, and a lower one may exist. Moves between sites and conformers are taken to be faster than the step. One calculator jumped between all these structures, which is the likely cause of any warning on its trajectory's energy.", "known_errors": ["Against 15 barriers of small molecules on Ru, Rh, Ir and NiAl, derived from measurements (three are those of functionals that match molecular beams, one of them RPBE), the mean absolute error was 0.41 eV (46% of the mean size) in rev-vdW-DF2, 0.50 (55%) in r²SCAN+rVV10, 0.35 (39%) in optB88-vdW and 0.16 (18%) in RPBE. On average rev-vdW-DF2 put the 7 from the gas 0.56 eV (77%) too low, the 5 splittings on the surface 0.29 eV (31%) too low and the 3 recombinations 0.28 eV (22%) too high. In rev-vdW-DF2, 29 differences between them of over 0.2 eV (0.87 on average) were 58% off, and 86% had the right sign. So rev-vdW-DF2 missed our pass mark (0.2 eV and 25%, with differences under 50% off and 85% right in sign). RPBE met it. Trends between faces are barely tested. No measured case had a halogen, a precursor or a large ligand, or was on Mo or a silicide.", "A random 162 steps were searched again on PET-MAD alone, about three times as hard and from another seed. In rev-vdW-DF2 its top was over 0.1 eV lower (about 14% of a typical barrier) in 24, and that much higher in 11. Only 10 of the lower ones were converged saddles that lead to the products, and those were at most 0.5 eV lower.", "As a test of the program alone, VASP made r²SCAN+rVV10 single points on the same structures for 1099 steps of smaller fragments without spin. Its barriers differed from our DFT code's by a mean 0.004 eV (0.6% of their mean size), and by at most 0.03."], "outcome": "The top is a saddle that was converged on DFT's forces, with a negative curvature along its mode. DFT relaxations from its two sides gave the structures before and after it. Those could stop at 0.05 eV/Å, so either may be a shelf and no true minimum.", "top_above_the_reactants_eV": {"rev-vdW-DF2": 1.45, "r²SCAN+rVV10": 1.48, "optB88-vdW": 1.5, "RPBE": 1.53, "range": "0.08 eV, 5% of their mean size (0.05 eV without RPBE)"}, "reaction_energy_eV": {"rev-vdW-DF2": 0.83, "r²SCAN+rVV10": 0.8, "optB88-vdW": 0.87, "RPBE": 0.86, "range": "0.07 eV, 8% of their mean size (0.07 eV without RPBE)", "signs": "agree"}, "rates": {"about": "By transition-state theory, at kT/h over the highest in free energy of the top and the two sides, with no tunnelling, diffusion or count of equivalent paths. Where two fragments meet, a constant is per site, and is to be multiplied by both coverages. The adsorbate's atoms vibrate harmonically on a rigid slab, with imaginary modes and those under 50 cm⁻¹ raised to that, which understates the entropy of what is loosely bound.", "°C": [200, 300, 400], "forward": {"rev-vdW-DF2_zero_point_change_to_the_top_eV": -0.17, "rev-vdW-DF2_prefactor_over_the_top_at_300_°C_per_s": "1.1e+13", "log10_rate_constant_per_s": {"rev-vdW-DF2": [-0.7, 1.8, 3.5], "r²SCAN+rVV10": [-1.0, 1.5, 3.3], "optB88-vdW": [-1.2, 1.3, 3.1], "RPBE": [-1.5, 1.1, 2.9], "range": [0.8, 0.7, 0.6], "range_without_RPBE": [0.5, 0.5, 0.4]}}, "backward": {"rev-vdW-DF2_zero_point_change_to_the_top_eV": -0.05, "rev-vdW-DF2_prefactor_over_the_top_at_300_°C_per_s": "1.2e+13", "log10_rate_constant_per_s": {"rev-vdW-DF2": [6.9, 8.0, 8.8], "r²SCAN+rVV10": [6.2, 7.4, 8.3], "optB88-vdW": [6.7, 7.9, 8.7], "RPBE": [6.3, 7.6, 8.4], "range": [0.7, 0.6, 0.5], "range_without_RPBE": [0.7, 0.6, 0.5]}}}, "in_rev-vdW-DF2": {"apart": {"CH3C(CH)O*": "C to 3 Cu; O to 1 Cu", "CH3C(C)O*": "C to 3 Cu; O to 1 Cu", "H*": "H to 3 Cu"}, "along_the_path": {"before": {"eV_against_the_top_on_the_structures_mesh": -1.43, "parting_C1–H2_Å": 1.1, "bonded": "C to 3 Cu; O to 1 Cu"}, "top": {"eV_against_the_top_on_the_structures_mesh": 0.0, "parting_C1–H2_Å": 1.86, "bonded": "C to 3 Cu; H to 1 Cu; O to 1 Cu"}, "after": {"eV_against_the_top_on_the_structures_mesh": -0.54, "parting_C1–H2_Å": 3.01, "bonded": "C to 3 Cu; H to 3 Cu; O to 1 Cu"}}, "at_the_top": {"bonds_to_the_slab_Å": {"C1–Cu(s)": [1.94, 1.95, 1.96], "H2–Cu(s)": [1.59], "O8–Cu(s)": [2.09]}, "own_bonds_Å": {"C1–C3": 1.42, "C3–C4": 1.5, "C4–H5": 1.1, "C4–H6": 1.1, "C4–H7": 1.1, "C3–O8": 1.28}, "bader_charge_e": -0.84, "bader_charges_e": {"C1": -0.54, "H2": -0.12, "C3": 0.78, "C4": 0.02, "H5": 0.04, "H6": 0.04, "H7": 0.02, "O8": -1.08}, "work_function_eV": {"clean": 5.02, "with_it": 4.64}, "d_band_centre_of_the_bonded_atoms_when_clean_eV": -2.44, "largest_move_of_a_slab_atom_Å": 0.24, "wavenumbers_cm-1": "826i 38 42 123 135 219 250 379 460 510 546 592 892 977 994 1275 1334 1347 1419 1427 1454 2950 3011 3054", "structure_Å": "C1 0.00 0.00 1.18; H2 0.86 1.64 1.30; C3 -0.83 -0.20 2.32; C4 -0.59 0.47 3.64; H5 -1.40 1.19 3.82; H6 -0.64 -0.28 4.44; H7 0.37 0.99 3.67; O8 -1.83 -1.00 2.21; Cu(s) 0.29 -1.51 -0.02; Cu(s) -1.18 0.83 -0.12; Cu(s) 1.53 0.72 0.19; Cu(s) -2.30 -1.48 0.23"}}, "run_times": ["a search for a fragment's poses with the learned potential PET-MAD (72 atoms): 489 s on 16 vCPUs (Intel Xeon).", "a search for a step's saddles with the learned potential PET-MAD (72 atoms): 768 s on 16 vCPUs (Intel Xeon).", "rev-vdW-DF2 search for a saddle and its ends in our DFT code, with the learned potential PET-MAD choosing the steps (72 atoms): 698 s on 16 vCPUs (AMD EPYC).", "rev-vdW-DF2 relaxation of a slab in our DFT code (64 atoms): 33 s on 16 vCPUs (AMD EPYC).", "rev-vdW-DF2 single point on a slab in our DFT code, with a search for lower electronic states, 3 runs (64 to 72 atoms): 22 to 1,791 s each on 16 vCPUs (AMD EPYC, Intel Xeon).", "r²SCAN+rVV10 single point on a slab in our DFT code, with a search for lower electronic states, 2 runs (64 to 72 atoms): 210 to 282 s each on 16 vCPUs (AMD EPYC).", "optB88-vdW single point on a slab in our DFT code, with a search for lower electronic states, 2 runs (64 to 72 atoms): 73 to 74 s each on 16 vCPUs (AMD EPYC, Intel Xeon).", "RPBE single point on a slab in our DFT code, with a search for lower electronic states, 2 runs (64 to 72 atoms): 50 to 212 s each on 16 vCPUs (AMD EPYC, Intel Xeon).", "searches for saddles and their ends with a learned potential, and not DFT (72 atoms): 25 s on one shared H100.", "rev-vdW-DF2 force constants of an adsorbate by finite differences in our DFT code, 2 runs (72 atoms): 404 to 1,281 s each on 16 vCPUs (AMD EPYC, Intel Xeon)."]}